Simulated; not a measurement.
{"formula": "BaNb2O6", "space_group": "P-31m", "property": "relaxed structure and formation energy", "method": {"name": "r²SCAN", "program": "dft", "known_error": "On oxides and halides in our tests, it missed measured formation enthalpies by 0.07 eV per atom and volumes by 1% on average. Its competing phases and elements may have used any of our builds. Put on one zero, their energies agreed within 0.13 meV per atom in nine of ten, but about one magnetic run in fifty ended in another state."}, "notes": ["The hull is built from a list of measured and predicted phases of these elements, in the same method. Most of those were relaxed by a learned potential and then loosely by DFT, which in a few left the potential's cell as it was.", "In our tests the cohesive energies of 22 transition metals missed by 0.4 eV per atom on average, and a compound carries its elements' errors in proportion.", "The formation energy is relative to bcc Ba, bcc Nb and O₂ molecules.", "In a wide-gap oxide of Ti, V, Nb, Ta, Mo or W, the gap in r²SCAN is typically 0 to 15% below the measured edge of absorption, by our tests."], "caution": "Some of these results are doubtful; see the notes after them.", "structure": {"cell": {"a": 5.352, "c": 5.664}, "sites": [["Ba", "1a", 0, 0, 0], ["Nb", "2d", "1/3", "2/3", 0.5], ["O", "6k", 0.3973, 0, 0.3016]], "relaxed_in": "r²SCAN", "before_relaxation": {"source": "a calculated one from the Open Quantum Materials Database", "space_group": "P-31m", "cell": {"a": 5.376, "c": 5.613}, "sites": [["Ba", "1a", 0, 0, 0], ["Nb", "2d", "1/3", "2/3", 0.5], ["O", "6k", 0.3952, 0, 0.2962]]}}, "values": {"formation_energy_eV_per_atom": -3.105, "energy_above_hull_meV_per_atom": 16, "cohesive_energy_eV_per_atom": 6.65, "band_gap_eV": 3.86, "gap_is_direct": false, "least_direct_gap_eV": 4.08, "density_g_per_cm3": 4.95, "volume_Å3_per_atom": 15.61, "magnetic_order": "none", "dimensions_of_bonding": 3, "is_polar": false, "nearest_neighbours_Å": {"Nb–O": 1.99, "Ba–O": 2.73}, "neighbours": {"Ba": "6 O at 2.73 Å [BaO₆ octahedron, angles 85 to 95°; 6 more O at 3.65 Å]", "Nb": "6 O at 1.99 Å [NbO₆ octahedron, angles 78 to 102°]", "O": "2 Nb at 1.99 Å (102° apart) and 1 Ba at 2.73 Å"}, "shortest_distances_of_other_pairs_Å": {"Nb–Nb": 3.09}, "lowest_mixture_of_other_formulas": [{"formula": "BaNb4O11", "space_group": "P6_322", "share_of_atoms": 0.593, "formation_energy_eV_per_atom": -2.998, "structure_is_from": "the Materials Project"}, {"formula": "Ba2Nb2O7", "space_group": "Cmc2_1", "share_of_atoms": 0.407, "formation_energy_eV_per_atom": -3.176, "structure_is_by_analogy": true}], "energy_above_that_mixture_meV_per_atom": -35}, "measured": ["Measured on BaNb2O6 (C2221): band gap 3.77 eV (powder, diffuse reflectance).", "Measured on BaNb2O6 (C2221): band gap 3.84 eV (powder, diffuse reflectance).", "Measured on BaNb2O6 (orthorhombic): density 5.44 g/cm³ (298 K).", "Measured on BaNb2O6 (P21/c): volume 13.86 Å³/atom (diffraction)."], "notes_on_the_results": {"notes": ["A learned potential took the relaxation's first steps, and DFT finished it. Its relaxation looked for no distortion of lower symmetry, except any that an order of spins or orbitals brings. A separate calculation of its harmonic phonons, in the same method, gave an imaginary mode. That may mean that the crystal would distort at 0 K. These values are for the structure as given.", "Through its 6 O, Ba shares corners with 12 Nb. Through its 6 O, Nb shares edges with 3 Nb, and corners with 6 Ba.", "The crystal lies 16 meV per atom above another structure of this formula, a measured one (COD 1534920) in space group P2_1/c. That structure has a formation energy of −3.121 eV per atom and 13.9 Å³ per atom, and is listed with 18 atoms in its primitive cell. On its own mesh of k-points, that structure's gap is 3.2 eV in r²SCAN.", "No moments survive from a start with parallel spins.", "The band gap is indirect, from Γ to a point near k = (0.66, −0.33, 0.3). The least direct gap lies at a point near k = (0.65, −0.32, 0.13). Here k is in the reciprocal axes of the conventional cell."]}, "run_times": {"relaxation_and_ground_state": ["The learned potential PET-MAD, first guess at the structure, which DFT may not use (9 atoms): 8 s on 4 vCPUs (Intel Xeon).", "r²SCAN single point, 2 runs (9 atoms): 8 s (7×7×7 k-mesh) and 9 s (81 k-points, spin-polarised) on 4 vCPUs (AMD EPYC).", "r²SCAN relaxation (9 atoms, 81 k-points, 4 steps): 6 s on 4 vCPUs (AMD EPYC).", "r²SCAN single point with band energies, 3 runs (9 atoms, 81 k-points): from 7 s (bands at 21 k-points) to 11 s (bands at 66 k-points) on 4 vCPUs (AMD EPYC), summing to 27 s.", "Together these used 3.9 vCPU-minutes."]}}